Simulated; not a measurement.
{"step": "Si2Cl6* → 2 SiCl3*", "covered_by": "Br*, 8 in the cell, or 5.9 a nm²", "face": "Mo₃Si(110)", "about": "Part of a network of reactions for the thermal atomic layer deposition of Mo3Si on itself. The slab was cut from the crystal at rev-vdW-DF2's lattice (a = 4.891 Å), and is 6.7 Å thick, with its lowest 44% of atoms held and Si outermost. In rev-vdW-DF2 it had the lowest surface energy of 15 endings of 5 low-index faces that aren't polar, each in its smallest cell, at chemical potentials midway between those of the film's equilibria with its two neighbouring solids. In rev-vdW-DF2's tests of this slab with Cl, CO and an adatom, a finer k-mesh than the energies' moved an energy of adsorption by up to 0.008 eV (0.5%), a wider cell (where the site was the same) by 0.005 eV (0.3%), and more held layers by 0.05 eV (3.1%), where the percentages are of those energies' mean size.", "method": "Plane-wave PAW DFT in our DFT code. rev-vdW-DF2 made the structures and vibrations, from starts that learned potentials proposed, and r²SCAN+rVV10, optB88-vdW and RPBE are single points on those structures. optB88-vdW is close kin to rev-vdW-DF2, so their agreement shows little. RPBE has no dispersion, so it binds large fragments too weakly, to the slab and to each other. A star marks what is adsorbed. Energies are electronic, with no zero-point energy unless they say so. PET-MAD ran with D3 dispersion. The slab is Mo48Si24, with its lowest 32 atoms held, in a cell of 1.35 nm² by 27.5 Å, with a dipole correction. Its k-mesh is 2×2 shifted for structures and 3×3 shifted for energies, which are extrapolated from a Gaussian smearing of 0.2 eV. Each energy had a search for lower electronic states. rev-vdW-DF2's also tested for a magnet, and the other methods have spin only where it found one. In a bond or a structure the slab's atoms are marked (s) and the layer's (l), and z is from the slab's highest atom under the layer alone. Atoms count as bonded within 1.22 times the sum of their covalent radii plus 0.1 Å, and hollows of different stacking aren't told apart. Wavenumbers are with the slab held still, so by the reduced mass the stretch of a bond to one of its atoms is too low, by up to about half where that atom is much the lighter. The layer is held still too, so the stretch of a heavy atom's bond to one of its light atoms can be several times too low. The layer's copies are spectators, and whatever the equation names is added to them. Every structure has that same count, which stay whole on the slab but are arranged anew, and its energy is taken against the layer alone, as its own search arranged it, which needn't be the lowest way. What is added can squeeze the spectators into the rest of a small cell, which can cost more than on a wide face at this coverage. Only a metal atom that is added, bare or in a complex, may bond to spectators, and not if one of its ligands is their like. Any other bond to one counts as another species, and so as another step. Whether such a layer would form, or last at a process's temperature, isn't tested here. Each reactant and product is at its lowest found, in a cell of its own with the whole layer. But Si2Cl6* was sought by landing the free molecule, so a lower form may lie behind a barrier. A path may pass through such a form, and the values still count from the given one.", "the_layer_alone_in_rev-vdW-DF2": {"copies_by_their_bonds": {"Br to 1 Mo and 1 Si": 8}}, "search": "The learned potential PET-MAD began 36 scans and 80 guesses with the bonds half made, tried tops in 176 further arrangements of the spectators, and refined the lowest. DFT tried 2 of its lowest paths, and a lower one may exist. Moves between sites, of the spectators too, are taken to be faster than the step.", "known_errors": ["Against 15 barriers of small molecules on Ru, Rh, Ir and NiAl, derived from measurements (three are those of functionals that match molecular beams, one of them RPBE), the mean absolute error was 0.41 eV (46% of the mean size) in rev-vdW-DF2, 0.50 (55%) in r²SCAN+rVV10, 0.35 (39%) in optB88-vdW and 0.16 (18%) in RPBE. On average rev-vdW-DF2 put the 7 from the gas 0.56 eV (77%) too low, the 5 splittings on the surface 0.29 eV (31%) too low and the 3 recombinations 0.28 eV (22%) too high. In rev-vdW-DF2, 29 differences between them of over 0.2 eV (0.87 on average) were 58% off, and 86% had the right sign. So rev-vdW-DF2 missed our pass mark (0.2 eV and 25%, with differences under 50% off and 85% right in sign). RPBE met it. Trends between faces are barely tested. No measured case had a halogen, a precursor or a large ligand, or was on Mo or a silicide.", "That check is of clean faces. Among spectators only two values were checked, water's binding among O on Ru and CO's barrier to burning among O on Rh (with 0.44 of a layer, against the measured 0.5), and the mean absolute error was 0.18 eV (20% of the mean size) in rev-vdW-DF2, 0.33 (37%) in r²SCAN+rVV10, 0.18 (21%) in optB88-vdW and 0.27 (30%) in RPBE. These are too few for a pass.", "A lower arrangement may exist. A fragment that is no step's reactant has seldom had such a start.", "Of 161 random states and tops on covered faces, a search twice as long from another seed found one lower by over 0.1 eV for 29 (18%), by 1.12 eV at most, and only a higher one for 25. It found one for 1 of the 2 that had none.", "In 14 random cases with no spin in the narrower cells, VASP's r²SCAN+rVV10 gave the saddles' heights over their two ends within 0.008 eV of this program's on average (1.0% of their mean size), and 0.04 eV at worst."], "outcome": "The top is a saddle that was converged on DFT's forces, with a negative curvature along its mode. DFT relaxations from its two sides gave the structures before and after it. Those could stop at 0.05 eV/Å, so either may be a shelf and no true minimum.", "top_above_the_reactants_eV": {"covered": {"rev-vdW-DF2": 2.35, "r²SCAN+rVV10": 2.61, "optB88-vdW": 2.36, "RPBE": 3.83, "range": "1.48 eV, 53% of their mean size (0.26 eV without RPBE)"}}, "top_above_the_free_molecule_eV": {"covered": {"rev-vdW-DF2": 1.94, "r²SCAN+rVV10": 2.14, "optB88-vdW": 1.77, "RPBE": 4.19, "range": "2.42 eV, 96% of their mean size (0.37 eV without RPBE)", "signs": "agree"}}, "rates": {"about": "By transition-state theory, at kT/h over the highest in free energy of the top and the two sides, with no tunnelling, diffusion or count of equivalent paths. Where two fragments meet, a constant is per site, and is to be multiplied by both coverages. The adsorbate's atoms vibrate harmonically on a rigid slab, with imaginary modes and those under 50 cm⁻¹ raised to that, which understates the entropy of what is loosely bound. They leave out the layer's own vibrations and the entropy of its arrangements. The products apart have no energy here, so no rise to them is counted.", "°C": [200, 300, 400], "forward": {"rev-vdW-DF2_zero_point_change_to_the_top_eV": -0.05, "rev-vdW-DF2_prefactor_over_the_top_at_300_°C_per_s": "8.6e+11", "log10_rate_constant_per_s": {"rev-vdW-DF2": [-12.6, -8.3, -5.3], "r²SCAN+rVV10": [-15.4, -10.6, -7.2], "optB88-vdW": [-12.7, -8.4, -5.3], "RPBE": [-28.4, -21.3, -16.3], "range": [15.8, 13.0, 11.0], "range_without_RPBE": [2.8, 2.3, 1.9]}}, "from_the_gas": {"about": "Of an ideal gas that is trapped at every collision, and then either leaves or takes this step, on 15 sites a nm². It assumes a free way to where the path begins, which may be a ready hole in the layer, so the real chance may be orders of magnitude lower.", "collisions_per_site_and_s_at_10_Pa": [4900.0, 4500.0, 4100.0], "log10_chance_per_collision_if_the_way_in_is_free": {"rev-vdW-DF2": [-26.1, -22.3, -19.6], "r²SCAN+rVV10": [-28.2, -24.0, -21.1], "optB88-vdW": [-24.2, -20.7, -18.3], "RPBE": [-50.1, -42.1, -36.5], "range": [25.9, 21.4, 18.2], "range_without_RPBE": [4.0, 3.3, 2.8]}}}, "in_rev-vdW-DF2": {"apart": {"Si2Cl6*": "it lies clear of the slab"}, "along_the_path": {"before": {"eV_against_the_top_on_the_structures_mesh": -2.19, "parting_Si2–Si5_Å": 2.35, "bonded": "it lies clear of the slab"}, "top": {"eV_against_the_top_on_the_structures_mesh": 0.0, "parting_Si2–Si5_Å": 2.74, "bonded": "Cl to 1 Si"}, "after": {"eV_against_the_top_on_the_structures_mesh": -0.42, "parting_Si2–Si5_Å": 4.71, "bonded": "Si to 1 Si; Cl to 1 Si"}}, "at_the_top": {"bonds_to_the_slab_Å": {"Cl7–Si(s)": [2.49]}, "own_bonds_Å": {"Cl1–Si2": 2.1, "Si2–Cl3": 2.1, "Si2–Cl4": 2.17, "Si2–Si5": 2.74, "Si5–Cl6": 2.08, "Si5–Cl7": 2.23, "Si5–Cl8": 2.08}, "bader_charge_e": -0.51, "bader_charges_e": {"Cl1": -0.7, "Si2": 1.87, "Cl3": -0.7, "Cl4": -0.7, "Si5": 1.79, "Cl6": -0.7, "Cl7": -0.67, "Cl8": -0.7}, "work_function_eV": {"the_layer_alone": 5.07, "with_it": 5.82}, "wavenumbers_cm-1": "65i 32 35 49 65 69 87 89 111 120 122 131 156 163 183 220 229 237 320 359 416 474 495 513", "to_the_nearest_spectators_Å": ["Cl4–Br(l) 3.14", "Cl4–Br(l) 3.20", "Cl7–Br(l) 3.49"], "structure_Å": "Cl1 0.00 0.00 4.43; Si2 -0.67 1.59 3.24; Cl3 -1.19 3.23 4.45; Cl4 1.34 2.30 2.85; Si5 -3.19 0.69 3.84; Cl6 -4.34 2.04 4.92; Cl7 -4.79 -0.09 2.50; Cl8 -3.12 -0.99 5.08; Si(s) -4.59 0.28 0.05; Br(l) 0.48 5.13 1.80; Br(l) 2.17 -0.60 1.80; Br(l) -6.89 -2.84 2.05"}}, "notes": ["Si2Cl6* is bound differently on the clean face (Cl to 1 Mo (×3)), so the two faces' values are of unlike states.", "The clean face's top is no saddle.", "Past the top further bonds part, to give SiCl3* + SiCl2* + Cl*, so the path doesn't end at the equation's products.", "In RPBE the reactant lies above the free molecule at this structure, so barriers and rates from that state mean little there."], "run_times": ["a search for a fragment's layers with the learned potential PET-MAD (92 atoms): 2,892 s on 16 vCPUs (AMD EPYC).", "anneals by molecular dynamics, and relaxations with a learned potential, and not DFT (80 atoms): 77 s on one shared H100.", "relaxations with a learned potential, and not DFT (80 atoms): 1 s on one shared H100.", "rev-vdW-DF2 relaxation of a slab in our DFT code, 5 runs (80 atoms): 72 to 185 s each on 16 vCPUs (AMD EPYC, Intel Xeon).", "rev-vdW-DF2 single point on a slab in our DFT code, with a search for lower electronic states, 4 runs (80 to 88 atoms): 42 to 550 s each on 16 vCPUs (AMD EPYC, Intel Xeon).", "a search for a fragment's poses with the learned potential PET-MAD (80 atoms): 651 s on 16 vCPUs (AMD EPYC).", "a search for a step's saddles with the learned potential PET-MAD, 2 runs (80 to 88 atoms): 2,164 to 6,107 s each on 16 vCPUs (AMD EPYC, Intel Xeon).", "a search for a fragment's poses among spectators with the learned potential PET-MAD (88 atoms): 297 s on 16 vCPUs (AMD EPYC).", "rev-vdW-DF2 search for a saddle and its ends in our DFT code, with the learned potential PET-MAD choosing the steps (88 atoms): 856 s on 16 vCPUs (AMD EPYC).", "r²SCAN+rVV10 single point on a slab in our DFT code, with a search for lower electronic states, 2 runs (80 to 88 atoms): 142 to 384 s each on 16 vCPUs (AMD EPYC, Intel Xeon).", "optB88-vdW single point on a slab in our DFT code, with a search for lower electronic states, 2 runs (80 to 88 atoms): 44 to 49 s each on 16 vCPUs (AMD EPYC).", "RPBE single point on a slab in our DFT code, with a search for lower electronic states, 2 runs (80 to 88 atoms): 74 to 124 s each on 16 vCPUs (Intel Xeon).", "rev-vdW-DF2 force constants of an adsorbate by finite differences in our DFT code, 2 runs (88 atoms): 390 to 468 s each on 16 vCPUs (AMD EPYC)."]}